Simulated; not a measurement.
{"formula": "Ca2AgAu4Ga3", "space_group": "P-4m2", "property": "plasma frequency and Fermi velocity", "method": {"name": "r²SCAN", "program": "The DFT code and BoltzTraP2 26.3.1", "known_error": "In our tests on 28 metals, its plasma frequencies missed the measured ones by 13% in the median and were mostly too high, most of all in the magnets Fe and FeSn, at 1.7 and 2.6 times the measured."}, "notes": ["BoltzTraP2 interpolated the bands from 1632 irreducible k-points. The sums over the Fermi surface are at 300 K, without spin–orbit coupling. The plasma frequency is Drude's, unscreened. All electrons are taken to have one mean free path λ, which isn't calculated. Correlations that make electrons heavier are left out."], "structure": {"cell": {"a": 4.306, "c": 11.146}, "sites": [["Ca", "2g", 0, 0.5, 0.2545], ["Ag", "1a", 0, 0, 0], ["Au", "1c", 0.5, 0.5, 0.5], ["Au", "1d", 0, 0, 0.5], ["Au", "2g", 0, 0.5, 0.8507], ["Ga", "1b", 0.5, 0.5, 0], ["Ga", "2g", 0, 0.5, 0.6281]], "relaxed_in": "r²SCAN", "starting_structure": "a calculated one from the Alexandria database"}, "values": {"plasma_frequency_eV": 5.58, "rms_fermi_velocity_1e5_m_per_s": 7.98, "resistivity_times_mean_free_path_1e-16_ohm_m2": 13.1, "lowest_plasma_frequency_eV": 4.64, "highest_plasma_frequency_eV": 6.0, "resistivity_times_mean_free_path_along_best_axis_1e-16_ohm_m2": 11.2, "resistivity_times_mean_free_path_along_worst_axis_1e-16_ohm_m2": 20.0}, "ground_state": {"method": "r²SCAN", "program": "dft", "energy_above_hull_meV_per_atom": 39, "magnetic_order": "none"}, "notes_on_the_results": {"notes": ["The plasma frequency is 6.00 eV in the ab plane and 4.64 along c, with a root mean square of 5.58. On their own k-mesh, these sums have 0.39 states per eV and atom at the Fermi level.", "The resistivity times λ is 11.2 × 10⁻¹⁶ Ω m² in the ab plane and 20.0 along c, with a harmonic mean of 13.1."]}, "run_times": {"this_property": ["r²SCAN single point with band energies (10 atoms, 256 k-points, bands at 50 k-points): 34 s on 4 vCPUs (AMD EPYC).", "r²SCAN single point with band energies, 9 runs (10 atoms, 256 k-points): from 13 s (bands at 105 k-points) to 41 s (bands at 816 k-points) on 16 vCPUs (AMD EPYC), summing to 4.5 min.", "BoltzTraP2, band interpolation and Boltzmann transport, 5 runs (10 atoms, 9 bands): from 11 s (50 irreducible k-points) to 34 s (1,632 irreducible k-points) on 4 vCPUs (AMD EPYC), summing to 87 s.", "Together these used 80 vCPU-minutes."]}}